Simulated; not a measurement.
{"formula": "Cs2CeThSe4", "space_group": "P2/m", "property": "electric field gradients and quadrupole couplings", "method": {"name": "r²SCAN+rVV10", "program": "dft", "known_error": "In our tests on 74 crystals, none a known magnet or with a U, 83 quadrupole couplings lay typically 10% from the measured ones, but small ones can be far off, and in four salts with nearly degenerate d orbitals Fe's Mössbauer splittings were mostly 1.6 to 3 times too large."}, "notes": ["The gradients are for atoms at rest. Vzz is the tensor's principal value of largest size. A coupling is the size of eQVzz/h, for the isotope's tabulated quadrupole moment Q (Stone, IAEA, INDC(NDS)-0833, 2021). A site's number counts its element's sites in the structure's order.", "Spin–orbit coupling is left out, which can move the gradients at and beside Ce and Th. In our tests it moved some heavy elements' by next to nothing, and Bi's in Bi₂Se₃ by over half.", "We haven't compared a gradient at Th with measurement, so the known error doesn't cover it.", "The gradients are those of the magnetic state, whose order, uneven filling of the orbitals or slight distortion can give a site a gradient or an asymmetry that the structure's symmetry forbids. Where it makes a site's atoms differ, the largest is given. An NQR line leaves out the hyperfine field of that order, which would split it.", "The remaining notes are on the crystal's structure and ground state.", "r²SCAN leaves the 4f electron of trivalent Ce at the Fermi level, which can make an insulator a metal. A partly filled 4f shell has several states in r²SCAN, and a calculation can end in one that is up to 0.1 eV per atom above the lowest.", "r²SCAN+rVV10 can give a metal moments that are too large, or that the real one lacks, and can choose the wrong order."], "caution": "Some of these results are doubtful; see the notes after them.", "structure": {"cell": {"a": 7.525, "b": 4.338, "c": 8.731, "beta": 106.65}, "sites": [["Cs", "1a", 0, 0, 0], ["Cs", "1e", 0.5, 0.5, 0], ["Ce", "1f", 0, 0.5, 0.5], ["Th", "1g", 0.5, 0, 0.5], ["Se", "2m", 0.2392, 0, 0.6944], ["Se", "2n", 0.2744, 0.5, 0.3055]], "relaxed_in": "r²SCAN+rVV10", "starting_structure": "a calculated one from the Alexandria database"}, "values": {"sites": {"Cs1": {"Vzz_1e21_V_per_m2": -11.7, "asymmetry": 0.07, "Vzz_axis": "at 44° to its shortest bond (to Se)", "isotope": "133Cs", "quadrupole_coupling_size_MHz": 0.966, "highest_NQR_line_MHz": 0.207}, "Cs2": {"Vzz_1e21_V_per_m2": -12.8, "asymmetry": 0.08, "Vzz_axis": "at 44° to its shortest bond (to Se)", "isotope": "133Cs", "quadrupole_coupling_size_MHz": 1.06, "highest_NQR_line_MHz": 0.228}, "Ce": {"Vzz_1e21_V_per_m2": null}, "Th": {"Vzz_1e21_V_per_m2": 8.1, "asymmetry": 0.52, "isotope": "229Th", "quadrupole_coupling_size_MHz": 609, "highest_NQR_line_MHz": 174}, "Se1": {"Vzz_1e21_V_per_m2": -0.31, "asymmetry": 0.25}, "Se2": {"Vzz_1e21_V_per_m2": -0.75, "asymmetry": 0.78}}}, "ground_state": {"method": "r²SCAN+rVV10", "program": "dft", "energy_above_hull_meV_per_atom": 16, "magnetic_order": "antiferromagnetic", "kind_of_order_is_decided_in_this_method": false}, "notes_on_the_results": {"notes": ["In 10²¹ V/m², Vzz comes out as +3.42 (asymmetry 0.13) at Ce. That isn't given as a value, since the f shell may be partly filled, and this calculation can't be relied on for which of its orbitals are filled.", "At Th, Se1 and Se2, a coarser mesh of k-points may change the gradient by up to a quarter, or by 0.04 × 10²¹ V/m² where it is small.", "The remaining notes are on the crystal's structure and ground state.", "The magnetic order is undecided, since the lowest states are too close to rank with confidence."]}, "run_times": {"this_property": ["r²SCAN+rVV10 single point with electric field gradients, 2 runs (16 atoms, spin-polarised): 3.0 min (168 k-points) and 4.7 min (336 k-points) on 16 vCPUs (Intel Xeon)."]}}